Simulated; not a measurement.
{"formula": "Ge2TeSe", "space_group": "R3m", "property": "Raman spectrum", "method": {"name": "harmonic modes at Γ, from force constants by displacements in r²SCAN+rVV10, and Born charges and Raman tensors by perturbation theory in r²SCAN, with Placzek's formula for a powder's areas at 532 nm and 300 K, off resonance", "program": "The DFT code, with our own scripts for the modes, their symmetries and their areas", "known_error": "In our tests on 40 insulators, half of 110 measured Raman lines were met within 1.4%, and nine in ten within 7%."}, "notes": ["Strongest means of largest area. Widths aren't calculated, and a narrow line may stand taller.", "Only a few kinds of bond are examined in naming a mode's motion, so it may also stretch others.", "Polar modes are given at their transverse frequencies, with only the Raman area that is scattered within about 15 cm⁻¹ of those. Their longitudinal and oblique waves scatter at other frequencies, and are left out of the lines, the total and the shares.", "The values leave out spin–orbit coupling.", "The remaining notes are on the crystal's structure and ground state.", "With spin–orbit coupling a gap in r²SCAN+rVV10 is usually too narrow, so it needn't be nearer the real one than the gap without."], "caution": "Some of these results are doubtful; see the notes after them.", "values": {"lines_allowed_by_symmetry": 6, "strongest_line_cm-1": null, "strongest_line_percent_of_area": null, "strongest_line_efficiency_1e-9_per_cm_per_sr": null, "total_efficiency_1e-9_per_cm_per_sr": null, "lines": [{"frequency_cm-1": 52, "symmetry": "E", "area_percent_of_strongest": null, "kinetic_energy_and_motion": "Ge 47%, Te 27%, Se 26%"}, {"frequency_cm-1": 71, "symmetry": "A1", "area_percent_of_strongest": null, "kinetic_energy_and_motion": "Ge 37%, Se 35%, Te 28%"}, {"frequency_cm-1": 149, "symmetry": "E", "area_percent_of_strongest": null, "kinetic_energy_and_motion": "Ge 53%, Se 42%; stretches Ge–Se"}, {"frequency_cm-1": 166, "symmetry": "E", "area_percent_of_strongest": null, "kinetic_energy_and_motion": "Ge 59%, Te 31%; stretches Ge–Te"}, {"frequency_cm-1": 204, "symmetry": "A1", "area_percent_of_strongest": null, "kinetic_energy_and_motion": "Ge 60%, Te 29%; stretches Ge–Te"}, {"frequency_cm-1": 219, "symmetry": "A1", "area_percent_of_strongest": null, "kinetic_energy_and_motion": "Ge 62%, Se 31%; stretches Ge–Se and Ge–Te"}], "optical_modes_by_where_symmetry_allows_them": {"Raman and infrared": "3A1 + 3E"}, "mean_electronic_permittivity": 15.73}, "structure": {"cell": {"a": 3.941, "c": 23.933}, "sites": [["Ge", "3a", 0, 0, 0], ["Ge", "3a", 0, 0, 0.17], ["Te", "3a", 0, 0, 0.5681], ["Se", "3a", 0, 0, 0.3864]], "relaxed_in": "r²SCAN+rVV10", "starting_structure": "a calculated one from the Alexandria database"}, "ground_state": {"method": "r²SCAN+rVV10", "program": "dft", "energy_above_hull_meV_per_atom": 85, "magnetic_order": "none"}, "notes_on_the_results": {"notes": ["In r²SCAN+rVV10 the crystal has almost no gap, so any laser would be in resonance. So the lines' areas are unsettled, and nothing that rests on them counts as a value.", "By the unsettled areas, the line of largest area, at 52 cm⁻¹ and of symmetry E, has an efficiency of 92060 × 10⁻⁹ per cm and steradian, and 49% of the area of all the transverse lines. Together, they have 189337 × 10⁻⁹ per cm and steradian.", "For the three strongest lines by the unsettled areas, the sites with at least 15% of the kinetic energy are: Ge1 (31%), Te (27%), Se (26%) and Ge2 (16%) in the E line at 52 cm⁻¹; Se (35%), Te (28%) and Ge1 (22%) in the A1 line at 71 cm⁻¹; Se (42%) and Ge1 (39%) in the E line at 149 cm⁻¹. An element's sites are numbered in the structure's order.", "With a least direct gap of only 1.17 eV in r²SCAN+rVV10, the Raman strengths are rough, and in our test a gap of 1.2 eV gave ZnO the wrong strongest line. They grow fast as a gap narrows, so any error in the gap shows in them, and a laser of 2.33 eV that is near the real gap, or above it, gives other strengths, by resonance.", "A separate calculation of its harmonic spectrum, by frozen waves, found no imaginary mode at its own wavevectors.", "The remaining notes are on the crystal's structure and ground state.", "Another structure of this formula, one from the Materials Project in space group R-3m, whose strongest bonds, judged by their lengths, form a three-dimensional network, lies 11 meV per atom below the crystal.", "In r²SCAN+rVV10, a gap as narrow as this crystal's is often half the real one, or less."]}, "run_times": {"this_property": ["r²SCAN+rVV10 finite-difference Γ-point phonons with their ground state (4 atoms, 256 k-points): 17 s on 16 vCPUs (AMD EPYC).", "r²SCAN DFPT permittivity and Born charges with their ground state (4 atoms, 256 k-points, 864-point k-mesh for the density and further k-points of its own for the field's response): 77 s on 4 vCPUs (AMD EPYC).", "r²SCAN DFPT Raman tensors and χ⁽²⁾ with their ground state (4 atoms, 6×6×6 k-mesh, 14×14×14 k-mesh for the density and further k-points of its own for the field's response): 2.2 min on 16 vCPUs (AMD EPYC).", "Together these used 46 vCPU-minutes."]}}